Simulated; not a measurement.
{"formula": "VPd9Sn2", "space_group": "P4/mmm", "property": "magnetocrystalline anisotropy and orbital moments", "method": {"name": "r²SCAN with spin–orbit coupling, in the projected form, by second variation, summed by tetrahedra", "program": "dft", "known_error": "On 20 ferromagnetic metals in our tests, given their measured structures and orders, it had the measured easy direction for 16 and the anisotropy constant within a factor of two for 10, but another order can reverse its sign. r²SCAN has no unique form for spins that can tilt. On 60 random magnets with small cells, in the DFT code but with smearing, older PAW data and coarser k-meshes, the spin–orbit part in its multicollinear form, which we trust less, differed from the projected form's by a median of 21%, and had the other sign for 6. In the projected form, second variation came within 10% of self-consistent runs for 56 of the 58 of those that had both."}, "notes": ["In the calculated order, spins are opposed in all of the V–V pairs at 3.97 Å and in none at 5.61 Å. The real crystal's pattern can be another.", "The anisotropy is for 0 K, and includes the dipolar energy. We haven't tested the orbital moments against measurements.", "The remaining notes are on the crystal's structure and ground state.", "r²SCAN can give a metal moments that are too large, or that the real one lacks, and can choose the wrong order."], "structure": {"cell": {"a": 3.966, "c": 11.858}, "sites": [["V", "1a", 0, 0, 0], ["Pd", "1c", 0.5, 0.5, 0], ["Pd", "2e", 0, 0.5, 0.5], ["Pd", "2h", 0.5, 0.5, 0.3302], ["Pd", "4i", 0, 0.5, 0.1588], ["Sn", "2g", 0, 0, 0.3298]], "relaxed_in": "r²SCAN", "starting_structure": "a calculated one from the Alexandria database"}, "values": {"anisotropy_constant_MJ_per_m3": -0.11, "anisotropy_energy_meV_per_magnetic_atom": -0.12, "easy_plane_at_right_angles_to": "c", "direction_is_clear_of_the_k_point_error": true, "orbital_moments_μB": {"spins along c": {"V": 0.0}, "spins along a": {"V": 0.01}}}, "ground_state": {"method": "r²SCAN", "program": "dft", "energy_above_hull_meV_per_atom": 3, "magnetic_order": "antiferromagnetic"}, "notes_on_the_results": {"notes": ["Spin–orbit coupling is added to the collinear state by second variation. In r²SCAN the spin moments within atomic spheres are V ±1.70 μB.", "The spins lie in the plane at right angles to c. Along c they cost 0.125 meV per magnetic atom more, so K = −0.107 MJ/m³, to within about 0.013 from the k-points and how they are summed.", "In meV per magnetic atom, the energy along a less that along c is made of −0.100 from spin–orbit coupling in second variation with smearing, −0.030 from removing the smearing and +0.006 from the dipolar fields between the atoms (without a sample's shape). Half the change in each element's spin–orbit energy is V +0.024, Pd −0.127, Sn +0.017. That splits what two elements cause together equally between them, and would add up to the first part if second order were exact.", "Orbital moments are means over a site's atoms, projected on orthogonalised (Löwdin) atomic orbitals, in second variation, and positive where parallel to the atom's spin.", "The dipolar part is summed over the spin density of the run without spin–orbit coupling. It leaves out each atom's field on itself, taking an atom to be all the points that lie nearest to it.", "In its projected form, r²SCAN sees the spin density only along the direction that is being tested, so a tilt of the spins away from that direction has no exchange field.", "The finest k-mesh has 1,024 points. The directions' energies are summed on it by tetrahedra, which have no smearing but converge more slowly with the k-mesh. The density, the spin and orbital moments and the elements' shares have a Gaussian smearing of 0.1 eV. The PAW data and the cutoff, of 429 eV, are the defaults of the DFT code."]}, "run_times": {"this_property": ["r²SCAN single point (24 atoms, 128 k-points, spin-polarised): 38 s on 8 vCPUs (Intel Xeon).", "NumPy and SciPy, dipolar sum over the spin density: 11 s on 8 vCPUs (Intel Xeon).", "r²SCAN single point with force-theorem magnetic anisotropy, continued from the converged state, 2 runs (24 atoms, 128 k-points, spin-polarised): 2.1 min and 6.2 min (1,024-point k-mesh for the non-self-consistent bands) on 8 vCPUs (Intel Xeon).", "Together these used 73 vCPU-minutes."]}}